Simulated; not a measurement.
{"formula": "BaLaO", "space_group": "P4/nmm", "property": "phonon-limited electrical resistivity", "method": {"name": "An attempt at harmonic phonons and their coupling to each spin's electrons by linear response in PBEsol, without spin–orbit coupling", "program": "dft", "known_error": "It leaves out magnons and disorder of the spins, and in our tests it gave 0.24 to 0.79 times the measured resistivities of seven magnets that are ordered at 300 K, and Fe's current a polarisation of 21%, against 77% measured in a film (arXiv:2412.20531)."}, "notes": ["The second relaxation and the linear response have no dispersion forces.", "It's in PBEsol since we don't run r²SCAN's linear response on magnets.", "The remaining notes are on the crystal's structure and ground state.", "Without a U, r²SCAN+rVV10 can turn an insulating oxide or halide with moments into a metal.", "r²SCAN+rVV10 can give a metal moments that are too large, or that the real one lacks, and can choose the wrong order."], "caution": "The crystal's structure or ground state is in some doubt; see the notes after the results.", "structure": {"origin_choice": 2, "cell": {"a": 4.183, "c": 13.168}, "sites": [["Ba", "2c", 0.25, 0.25, 0.3641], ["La", "2c", 0.25, 0.25, 0.9132], ["O", "2a", 0.75, 0.25, 0]], "relaxed_in": "r²SCAN+rVV10", "starting_structure": "a calculated one from the Alexandria database"}, "values": {"resistivity_300K_microohm_cm": null}, "ground_state": {"method": "r²SCAN+rVV10", "program": "dft", "energy_above_hull_meV_per_atom": 52, "magnetic_order": "ferromagnetic", "kind_of_order_is_decided_in_this_method": false}, "notes_on_the_results": {"notes": ["No value is given. Its moments change by 23% with the smearing and k-points of the linear response, so they are too fragile for it. For the linear response, the crystal was first relaxed again in PBEsol, where its volume is 5.1% smaller and its cell's proportions change by 5%. The moments within its atoms' spheres are 36% above the ground state's, and its net moment is 0.88 μB per formula unit, against the ground state's 0.69.", "The remaining notes are on the crystal's structure and ground state.", "The magnetic order is undecided, since the lowest states are too close to rank with confidence."]}, "run_times": {"this_property": ["PBEsol single point (6 atoms, 36 k-points, spin-polarised): 6 s on 4 vCPUs (AMD EPYC 9R45).", "PBEsol relaxation (6 atoms, 243 k-points, spin-polarised, 7 steps): 38 s on 4 vCPUs (AMD EPYC).", "PBEsol relaxation (6 atoms, 392 k-points, spin-polarised, 4 steps): 16 s on 16 vCPUs (AMD EPYC).", "PBEsol DFPT electron–phonon coupling with its ground state and Boltzmann resistivity, stopped early after an imaginary phonon (6 atoms, 243 k-points, 9-point q-mesh, spin-polarised): 6.1 min on 60 vCPUs (Intel Xeon).", "Together these used 6.3 vCPU-hours."]}}